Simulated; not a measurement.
{"series": "on several surfaces: Zr(MeCp)₂Me(OMe) binds at X–H and loses Me as CH₄", "what_changes": "the surface", "about": "These values are gathered from the members' own records, and the series may have further members that aren't given here. A pair of members is compared in the methods that have both. The methods disagree on it if two put it in opposite orders, each by more than any stated margin, and it's otherwise too close to tell if one is within that margin. Signs are counted likewise. A percentage is null where the mean size is within the margin. Agreement between methods doesn't show that they're right.", "quantities": [{"quantity": "the barrier from the lowest earlier minimum on the surface to the saddle, in eV", "methods_and_checks": [{"for": ["Si(100)-(2×1), with one H on each dimer atom"], "about": "Plane-wave PAW DFT on slabs in VASP 6.6.1, with no zero-point terms. A learned potential proposed the structures, r²SCAN+rVV10 converged them, and any other method is a single point on those. This sort of step hasn't been checked against measurements. Where 17 of our saddles' energies from the gas were set against experiments, mostly for small molecules on silicon and metals, r²SCAN+rVV10 was off by 0.38 eV on average (70% of their mean size), and too low in 16. On the same structures the error was 0.30 eV (55%) in rev-vdW-DF2, 0.28 eV (51%) in RPBE. These checks, and any counts of repeated searches, are from calculations in our DFT code, another code. On our DFT code's structures for 81 cases, VASP's barriers and energies differed from that code's by a mean 0.016 eV in r²SCAN+rVV10 (1.4% of their mean size), by 0.009 eV or less in HSE06-D3(BJ) and RPBE (under 1%), and by 0.031 eV in rev-vdW-DF2 (3%). In the 38 quickest of 64 cases that were repeated whole, r²SCAN+rVV10's values differed by a median 0.013 eV (1%). But three of those searches ended with another path or site, and had values up to fourfold, or 1.5 eV, apart. RPBE has no dispersion term, so can put a state that dispersion binds, as it does a large adsorbed molecule, far too high. The methods' agreement is therefore also counted without it. A value “on a cluster” is a hybrid's on the slab, corrected to the named method on a cluster that is cut from it, and so isn't independent of that hybrid's."}, {"for": ["hydroxylated monoclinic ZrO₂(-111), with 4.5 bridging OH per nm²", "hydroxylated α-Al₂O₃(0001), with 15.3 bridging OH per nm²", "α-cristobalite SiO₂(101) with 4.9 single silanols per nm²"], "about": "Plane-wave PAW DFT on slabs in VASP 6.6.1, with no zero-point terms. A learned potential proposed the structures, r²SCAN+rVV10 converged them, and any other method is a single point on those. This sort of step missed our check against measurements. Against 4 measured apparent activation energies, of silanes with silica's OH and of water with Al–CH₃, with zero-point terms added, r²SCAN+rVV10 was off by 0.27 eV on average (31% of their mean size), and too low in 2. On the same structures the error was 0.26 eV (30%) in HSE06-D3(BJ), 0.28 eV (33%) in rev-vdW-DF2, 0.48 eV (56%) in RPBE. Of 5 differences over 0.3 eV between those cases, r²SCAN+rVV10 had the right sign in 3, and was off by 0.45 eV (55%) on average. One reference was measured in supercritical CO₂, and one is our slope through two measured rates. No barrier of a metal precursor, or on a nitride, was checked. As a rough test of energies, one molecule's ligand exchanges in r²SCAN+rVV10 released this share of a whole cycle's measured heat, which includes the film's condensation: 72% for Al₂O₃. These checks, and any counts of repeated searches, are from calculations in our DFT code, another code. On our DFT code's structures for 81 cases, VASP's barriers and energies differed from that code's by a mean 0.016 eV in r²SCAN+rVV10 (1.4% of their mean size), by 0.009 eV or less in HSE06-D3(BJ) and RPBE (under 1%), and by 0.031 eV in rev-vdW-DF2 (3%). In the 38 quickest of 64 cases that were repeated whole, r²SCAN+rVV10's values differed by a median 0.013 eV (1%). But three of those searches ended with another path or site, and had values up to fourfold, or 1.5 eV, apart. RPBE has no dispersion term, so can put a state that dispersion binds, as it does a large adsorbed molecule, far too high. The methods' agreement is therefore also counted without it."}, {"for": ["β-Si₃N₄(0001) with 6.0 NH₂ and 6.0 NH per nm²"], "about": "Plane-wave PAW DFT on slabs in VASP 6.6.1, with no zero-point terms. A learned potential proposed the structures, r²SCAN+rVV10 converged them, and any other method is a single point on those. This sort of step missed our check against measurements. Against 4 measured apparent activation energies, of silanes with silica's OH and of water with Al–CH₃, with zero-point terms added, r²SCAN+rVV10 was off by 0.27 eV on average (31% of their mean size), and too low in 2. On the same structures the error was 0.26 eV (30%) in HSE06-D3(BJ), 0.28 eV (33%) in rev-vdW-DF2, 0.48 eV (56%) in RPBE. Of 5 differences over 0.3 eV between those cases, r²SCAN+rVV10 had the right sign in 3, and was off by 0.45 eV (55%) on average. One reference was measured in supercritical CO₂, and one is our slope through two measured rates. No barrier of a metal precursor, or on a nitride, was checked. As a rough test of energies, one molecule's ligand exchanges in r²SCAN+rVV10 released this share of a whole cycle's measured heat, which includes the film's condensation: 72% for Al₂O₃. These checks, and any counts of repeated searches, are from calculations in our DFT code, another code. On our DFT code's structures for 81 cases, VASP's barriers and energies differed from that code's by a mean 0.016 eV in r²SCAN+rVV10 (1.4% of their mean size), by 0.009 eV or less in HSE06-D3(BJ) and RPBE (under 1%), and by 0.031 eV in rev-vdW-DF2 (3%). In the 38 quickest of 64 cases that were repeated whole, r²SCAN+rVV10's values differed by a median 0.013 eV (1%). But three of those searches ended with another path or site, and had values up to fourfold, or 1.5 eV, apart. RPBE has no dispersion term, so can put a state that dispersion binds, as it does a large adsorbed molecule, far too high. The methods' agreement is therefore also counted without it. A value “on a cluster” is a hybrid's on the slab, corrected to the named method on a cluster that is cut from it, and so isn't independent of that hybrid's."}], "members": [{"member": "Si(100)-(2×1), with one H on each dimer atom", "note": "Its own record lists a doubt.", "r²SCAN+rVV10": 1.22, "HSE06-D3(BJ)": 1.24, "rev-vdW-DF2": 1.15, "RPBE": 1.71, "ωB97M-V on a cluster": 1.52}, {"member": "hydroxylated monoclinic ZrO₂(-111), with 4.5 bridging OH per nm²", "r²SCAN+rVV10": 0.61, "HSE06-D3(BJ)": 0.7, "rev-vdW-DF2": 0.58, "RPBE": 0.66}, {"member": "hydroxylated α-Al₂O₃(0001), with 15.3 bridging OH per nm²", "note": "Its own record lists a doubt. Its path starts with a bond already parted, so its barrier may be only a later part's.", "r²SCAN+rVV10": 1.62, "HSE06-D3(BJ)": 1.62, "rev-vdW-DF2": 1.63, "RPBE": 2.73}, {"member": "α-cristobalite SiO₂(101) with 4.9 single silanols per nm²", "note": "No path was found."}, {"member": "β-Si₃N₄(0001) with 6.0 NH₂ and 6.0 NH per nm²", "r²SCAN+rVV10": 1.59, "HSE06-D3(BJ)": 1.59, "rev-vdW-DF2": 1.59, "RPBE": 2.38, "ωB97M-V on a cluster": 1.86}], "agreement": {"margin": 0.03, "all methods but RPBE and ωB97M-V on a cluster": {"on_each_member's_sign": {"agree": 4, "disagree": 0}, "on_each_pair's_order": {"agree": 5, "disagree": 0, "too_close_to_tell": 1}}, "all methods": {"on_each_member's_sign": {"agree": 4, "disagree": 0}, "on_each_pair's_order": {"agree": 5, "disagree": 0, "too_close_to_tell": 1}}, "HSE06-D3(BJ) against r²SCAN+rVV10": {"on_each_member's_sign": {"agree": 4, "disagree": 0}, "on_each_pair's_order": {"agree": 5, "disagree": 0, "too_close_to_tell": 1}, "mean_difference": 0.0275, "mean_absolute_difference_as_percent_of_the_mean_size": 2.2, "mean_absolute_difference_in_changes_between_members_as_percent_of_their_mean_size": 8.5}, "rev-vdW-DF2 against r²SCAN+rVV10": {"on_each_member's_sign": {"agree": 4, "disagree": 0}, "on_each_pair's_order": {"agree": 5, "disagree": 0, "too_close_to_tell": 1}, "mean_difference": -0.0225, "mean_absolute_difference_as_percent_of_the_mean_size": 2.2, "mean_absolute_difference_in_changes_between_members_as_percent_of_their_mean_size": 7.9}, "RPBE against r²SCAN+rVV10": {"on_each_member's_sign": {"agree": 4, "disagree": 0}, "on_each_pair's_order": {"agree": 5, "disagree": 0, "too_close_to_tell": 1}, "mean_difference": 0.61, "mean_absolute_difference_as_percent_of_the_mean_size": 48.4, "mean_absolute_difference_in_changes_between_members_as_percent_of_their_mean_size": 102.4}, "ωB97M-V on a cluster against r²SCAN+rVV10": {"on_each_member's_sign": {"agree": 2, "disagree": 0}, "on_each_pair's_order": {"agree": 1, "disagree": 0}, "mean_difference": 0.285, "mean_absolute_difference_as_percent_of_the_mean_size": 20.3, "mean_absolute_difference_in_changes_between_members_as_percent_of_their_mean_size": 8.1}}}, {"quantity": "the largest rise on the whole way from the reactants to the products, any desorption included, in eV", "methods_and_checks": [{"for": ["Si(100)-(2×1), with one H on each dimer atom"], "about": "Plane-wave PAW DFT on slabs in VASP 6.6.1, with no zero-point terms. A learned potential proposed the structures, r²SCAN+rVV10 converged them, and any other method is a single point on those. This sort of step hasn't been checked against measurements. Where 17 of our saddles' energies from the gas were set against experiments, mostly for small molecules on silicon and metals, r²SCAN+rVV10 was off by 0.38 eV on average (70% of their mean size), and too low in 16. On the same structures the error was 0.30 eV (55%) in rev-vdW-DF2, 0.28 eV (51%) in RPBE. These checks, and any counts of repeated searches, are from calculations in our DFT code, another code. On our DFT code's structures for 81 cases, VASP's barriers and energies differed from that code's by a mean 0.016 eV in r²SCAN+rVV10 (1.4% of their mean size), by 0.009 eV or less in HSE06-D3(BJ) and RPBE (under 1%), and by 0.031 eV in rev-vdW-DF2 (3%). In the 38 quickest of 64 cases that were repeated whole, r²SCAN+rVV10's values differed by a median 0.013 eV (1%). But three of those searches ended with another path or site, and had values up to fourfold, or 1.5 eV, apart. RPBE has no dispersion term, so can put a state that dispersion binds, as it does a large adsorbed molecule, far too high. The methods' agreement is therefore also counted without it. A value “on a cluster” is a hybrid's on the slab, corrected to the named method on a cluster that is cut from it, and so isn't independent of that hybrid's."}, {"for": ["hydroxylated monoclinic ZrO₂(-111), with 4.5 bridging OH per nm²", "hydroxylated α-Al₂O₃(0001), with 15.3 bridging OH per nm²", "α-cristobalite SiO₂(101) with 4.9 single silanols per nm²"], "about": "Plane-wave PAW DFT on slabs in VASP 6.6.1, with no zero-point terms. A learned potential proposed the structures, r²SCAN+rVV10 converged them, and any other method is a single point on those. This sort of step missed our check against measurements. Against 4 measured apparent activation energies, of silanes with silica's OH and of water with Al–CH₃, with zero-point terms added, r²SCAN+rVV10 was off by 0.27 eV on average (31% of their mean size), and too low in 2. On the same structures the error was 0.26 eV (30%) in HSE06-D3(BJ), 0.28 eV (33%) in rev-vdW-DF2, 0.48 eV (56%) in RPBE. Of 5 differences over 0.3 eV between those cases, r²SCAN+rVV10 had the right sign in 3, and was off by 0.45 eV (55%) on average. One reference was measured in supercritical CO₂, and one is our slope through two measured rates. No barrier of a metal precursor, or on a nitride, was checked. As a rough test of energies, one molecule's ligand exchanges in r²SCAN+rVV10 released this share of a whole cycle's measured heat, which includes the film's condensation: 72% for Al₂O₃. These checks, and any counts of repeated searches, are from calculations in our DFT code, another code. On our DFT code's structures for 81 cases, VASP's barriers and energies differed from that code's by a mean 0.016 eV in r²SCAN+rVV10 (1.4% of their mean size), by 0.009 eV or less in HSE06-D3(BJ) and RPBE (under 1%), and by 0.031 eV in rev-vdW-DF2 (3%). In the 38 quickest of 64 cases that were repeated whole, r²SCAN+rVV10's values differed by a median 0.013 eV (1%). But three of those searches ended with another path or site, and had values up to fourfold, or 1.5 eV, apart. RPBE has no dispersion term, so can put a state that dispersion binds, as it does a large adsorbed molecule, far too high. The methods' agreement is therefore also counted without it."}, {"for": ["β-Si₃N₄(0001) with 6.0 NH₂ and 6.0 NH per nm²"], "about": "Plane-wave PAW DFT on slabs in VASP 6.6.1, with no zero-point terms. A learned potential proposed the structures, r²SCAN+rVV10 converged them, and any other method is a single point on those. This sort of step missed our check against measurements. Against 4 measured apparent activation energies, of silanes with silica's OH and of water with Al–CH₃, with zero-point terms added, r²SCAN+rVV10 was off by 0.27 eV on average (31% of their mean size), and too low in 2. On the same structures the error was 0.26 eV (30%) in HSE06-D3(BJ), 0.28 eV (33%) in rev-vdW-DF2, 0.48 eV (56%) in RPBE. Of 5 differences over 0.3 eV between those cases, r²SCAN+rVV10 had the right sign in 3, and was off by 0.45 eV (55%) on average. One reference was measured in supercritical CO₂, and one is our slope through two measured rates. No barrier of a metal precursor, or on a nitride, was checked. As a rough test of energies, one molecule's ligand exchanges in r²SCAN+rVV10 released this share of a whole cycle's measured heat, which includes the film's condensation: 72% for Al₂O₃. These checks, and any counts of repeated searches, are from calculations in our DFT code, another code. On our DFT code's structures for 81 cases, VASP's barriers and energies differed from that code's by a mean 0.016 eV in r²SCAN+rVV10 (1.4% of their mean size), by 0.009 eV or less in HSE06-D3(BJ) and RPBE (under 1%), and by 0.031 eV in rev-vdW-DF2 (3%). In the 38 quickest of 64 cases that were repeated whole, r²SCAN+rVV10's values differed by a median 0.013 eV (1%). But three of those searches ended with another path or site, and had values up to fourfold, or 1.5 eV, apart. RPBE has no dispersion term, so can put a state that dispersion binds, as it does a large adsorbed molecule, far too high. The methods' agreement is therefore also counted without it. A value “on a cluster” is a hybrid's on the slab, corrected to the named method on a cluster that is cut from it, and so isn't independent of that hybrid's."}], "members": [{"member": "Si(100)-(2×1), with one H on each dimer atom", "note": "Its own record lists a doubt.", "r²SCAN+rVV10": 1.22, "HSE06-D3(BJ)": 1.24, "rev-vdW-DF2": 1.15, "RPBE": 2.17, "ωB97M-V on a cluster": 1.52}, {"member": "hydroxylated monoclinic ZrO₂(-111), with 4.5 bridging OH per nm²", "r²SCAN+rVV10": 0.61, "HSE06-D3(BJ)": 0.7, "rev-vdW-DF2": 0.58, "RPBE": 1.68}, {"member": "hydroxylated α-Al₂O₃(0001), with 15.3 bridging OH per nm²", "note": "Its own record lists a doubt. Its path starts with a bond already parted, so its barrier may be only a later part's.", "r²SCAN+rVV10": 1.62, "HSE06-D3(BJ)": 1.62, "rev-vdW-DF2": 1.63, "RPBE": 3.21}, {"member": "α-cristobalite SiO₂(101) with 4.9 single silanols per nm²", "note": "No path was found."}, {"member": "β-Si₃N₄(0001) with 6.0 NH₂ and 6.0 NH per nm²", "r²SCAN+rVV10": 1.59, "HSE06-D3(BJ)": 1.59, "rev-vdW-DF2": 1.59, "RPBE": 2.8, "ωB97M-V on a cluster": 1.86}], "agreement": {"margin": 0.03, "all methods but RPBE and ωB97M-V on a cluster": {"on_each_member's_sign": {"agree": 4, "disagree": 0}, "on_each_pair's_order": {"agree": 5, "disagree": 0, "too_close_to_tell": 1}}, "all methods": {"on_each_member's_sign": {"agree": 4, "disagree": 0}, "on_each_pair's_order": {"agree": 5, "disagree": 0, "too_close_to_tell": 1}}, "HSE06-D3(BJ) against r²SCAN+rVV10": {"on_each_member's_sign": {"agree": 4, "disagree": 0}, "on_each_pair's_order": {"agree": 5, "disagree": 0, "too_close_to_tell": 1}, "mean_difference": 0.0275, "mean_absolute_difference_as_percent_of_the_mean_size": 2.2, "mean_absolute_difference_in_changes_between_members_as_percent_of_their_mean_size": 8.5}, "rev-vdW-DF2 against r²SCAN+rVV10": {"on_each_member's_sign": {"agree": 4, "disagree": 0}, "on_each_pair's_order": {"agree": 5, "disagree": 0, "too_close_to_tell": 1}, "mean_difference": -0.0225, "mean_absolute_difference_as_percent_of_the_mean_size": 2.2, "mean_absolute_difference_in_changes_between_members_as_percent_of_their_mean_size": 7.9}, "RPBE against r²SCAN+rVV10": {"on_each_member's_sign": {"agree": 4, "disagree": 0}, "on_each_pair's_order": {"agree": 5, "disagree": 0, "too_close_to_tell": 1}, "mean_difference": 1.2, "mean_absolute_difference_as_percent_of_the_mean_size": 95.6, "mean_absolute_difference_in_changes_between_members_as_percent_of_their_mean_size": 60.6}, "ωB97M-V on a cluster against r²SCAN+rVV10": {"on_each_member's_sign": {"agree": 2, "disagree": 0}, "on_each_pair's_order": {"agree": 1, "disagree": 0}, "mean_difference": 0.285, "mean_absolute_difference_as_percent_of_the_mean_size": 20.3, "mean_absolute_difference_in_changes_between_members_as_percent_of_their_mean_size": 8.1}}}, {"quantity": "the saddle's energy from the gas, in eV", "methods_and_checks": [{"for": ["Si(100)-(2×1), with one H on each dimer atom"], "about": "Plane-wave PAW DFT on slabs in VASP 6.6.1, with no zero-point terms. A learned potential proposed the structures, r²SCAN+rVV10 converged them, and any other method is a single point on those. This sort of step hasn't been checked against measurements. Where 17 of our saddles' energies from the gas were set against experiments, mostly for small molecules on silicon and metals, r²SCAN+rVV10 was off by 0.38 eV on average (70% of their mean size), and too low in 16. On the same structures the error was 0.30 eV (55%) in rev-vdW-DF2, 0.28 eV (51%) in RPBE. These checks, and any counts of repeated searches, are from calculations in our DFT code, another code. On our DFT code's structures for 81 cases, VASP's barriers and energies differed from that code's by a mean 0.016 eV in r²SCAN+rVV10 (1.4% of their mean size), by 0.009 eV or less in HSE06-D3(BJ) and RPBE (under 1%), and by 0.031 eV in rev-vdW-DF2 (3%). In the 38 quickest of 64 cases that were repeated whole, r²SCAN+rVV10's values differed by a median 0.013 eV (1%). But three of those searches ended with another path or site, and had values up to fourfold, or 1.5 eV, apart. RPBE has no dispersion term, so can put a state that dispersion binds, as it does a large adsorbed molecule, far too high. The methods' agreement is therefore also counted without it. A value “on a cluster” is a hybrid's on the slab, corrected to the named method on a cluster that is cut from it, and so isn't independent of that hybrid's."}, {"for": ["hydroxylated monoclinic ZrO₂(-111), with 4.5 bridging OH per nm²", "hydroxylated α-Al₂O₃(0001), with 15.3 bridging OH per nm²", "α-cristobalite SiO₂(101) with 4.9 single silanols per nm²"], "about": "Plane-wave PAW DFT on slabs in VASP 6.6.1, with no zero-point terms. A learned potential proposed the structures, r²SCAN+rVV10 converged them, and any other method is a single point on those. This sort of step missed our check against measurements. Against 4 measured apparent activation energies, of silanes with silica's OH and of water with Al–CH₃, with zero-point terms added, r²SCAN+rVV10 was off by 0.27 eV on average (31% of their mean size), and too low in 2. On the same structures the error was 0.26 eV (30%) in HSE06-D3(BJ), 0.28 eV (33%) in rev-vdW-DF2, 0.48 eV (56%) in RPBE. Of 5 differences over 0.3 eV between those cases, r²SCAN+rVV10 had the right sign in 3, and was off by 0.45 eV (55%) on average. One reference was measured in supercritical CO₂, and one is our slope through two measured rates. No barrier of a metal precursor, or on a nitride, was checked. As a rough test of energies, one molecule's ligand exchanges in r²SCAN+rVV10 released this share of a whole cycle's measured heat, which includes the film's condensation: 72% for Al₂O₃. These checks, and any counts of repeated searches, are from calculations in our DFT code, another code. On our DFT code's structures for 81 cases, VASP's barriers and energies differed from that code's by a mean 0.016 eV in r²SCAN+rVV10 (1.4% of their mean size), by 0.009 eV or less in HSE06-D3(BJ) and RPBE (under 1%), and by 0.031 eV in rev-vdW-DF2 (3%). In the 38 quickest of 64 cases that were repeated whole, r²SCAN+rVV10's values differed by a median 0.013 eV (1%). But three of those searches ended with another path or site, and had values up to fourfold, or 1.5 eV, apart. RPBE has no dispersion term, so can put a state that dispersion binds, as it does a large adsorbed molecule, far too high. The methods' agreement is therefore also counted without it."}, {"for": ["β-Si₃N₄(0001) with 6.0 NH₂ and 6.0 NH per nm²"], "about": "Plane-wave PAW DFT on slabs in VASP 6.6.1, with no zero-point terms. A learned potential proposed the structures, r²SCAN+rVV10 converged them, and any other method is a single point on those. This sort of step missed our check against measurements. Against 4 measured apparent activation energies, of silanes with silica's OH and of water with Al–CH₃, with zero-point terms added, r²SCAN+rVV10 was off by 0.27 eV on average (31% of their mean size), and too low in 2. On the same structures the error was 0.26 eV (30%) in HSE06-D3(BJ), 0.28 eV (33%) in rev-vdW-DF2, 0.48 eV (56%) in RPBE. Of 5 differences over 0.3 eV between those cases, r²SCAN+rVV10 had the right sign in 3, and was off by 0.45 eV (55%) on average. One reference was measured in supercritical CO₂, and one is our slope through two measured rates. No barrier of a metal precursor, or on a nitride, was checked. As a rough test of energies, one molecule's ligand exchanges in r²SCAN+rVV10 released this share of a whole cycle's measured heat, which includes the film's condensation: 72% for Al₂O₃. These checks, and any counts of repeated searches, are from calculations in our DFT code, another code. On our DFT code's structures for 81 cases, VASP's barriers and energies differed from that code's by a mean 0.016 eV in r²SCAN+rVV10 (1.4% of their mean size), by 0.009 eV or less in HSE06-D3(BJ) and RPBE (under 1%), and by 0.031 eV in rev-vdW-DF2 (3%). In the 38 quickest of 64 cases that were repeated whole, r²SCAN+rVV10's values differed by a median 0.013 eV (1%). But three of those searches ended with another path or site, and had values up to fourfold, or 1.5 eV, apart. RPBE has no dispersion term, so can put a state that dispersion binds, as it does a large adsorbed molecule, far too high. The methods' agreement is therefore also counted without it. A value “on a cluster” is a hybrid's on the slab, corrected to the named method on a cluster that is cut from it, and so isn't independent of that hybrid's."}], "members": [{"member": "Si(100)-(2×1), with one H on each dimer atom", "note": "Its own record lists a doubt.", "r²SCAN+rVV10": 0.56, "HSE06-D3(BJ)": 0.42, "rev-vdW-DF2": 0.47, "RPBE": 2.17, "ωB97M-V on a cluster": 0.74}, {"member": "hydroxylated monoclinic ZrO₂(-111), with 4.5 bridging OH per nm²", "r²SCAN+rVV10": -1.2, "HSE06-D3(BJ)": -1.35, "rev-vdW-DF2": -0.86, "RPBE": 1.68}, {"member": "hydroxylated α-Al₂O₃(0001), with 15.3 bridging OH per nm²", "note": "Its own record lists a doubt. Its path starts with a bond already parted, so its barrier may be only a later part's.", "r²SCAN+rVV10": 0.61, "HSE06-D3(BJ)": 0.49, "rev-vdW-DF2": 0.74, "RPBE": 3.21}, {"member": "α-cristobalite SiO₂(101) with 4.9 single silanols per nm²", "note": "No path was found."}, {"member": "β-Si₃N₄(0001) with 6.0 NH₂ and 6.0 NH per nm²", "r²SCAN+rVV10": 0.79, "HSE06-D3(BJ)": 0.74, "rev-vdW-DF2": 0.92, "RPBE": 2.8, "ωB97M-V on a cluster": 1.04}], "agreement": {"margin": 0.03, "all methods but RPBE and ωB97M-V on a cluster": {"on_each_member's_sign": {"agree": 4, "disagree": 0}, "on_each_pair's_order": {"agree": 6, "disagree": 0}}, "all methods": {"on_each_member's_sign": {"agree": 3, "disagree": 1}, "on_each_pair's_order": {"agree": 5, "disagree": 1}}, "HSE06-D3(BJ) against r²SCAN+rVV10": {"on_each_member's_sign": {"agree": 4, "disagree": 0}, "on_each_pair's_order": {"agree": 6, "disagree": 0}, "mean_difference": -0.115, "mean_absolute_difference_as_percent_of_the_mean_size": 14.6, "mean_absolute_difference_in_changes_between_members_as_percent_of_their_mean_size": 5.3}, "rev-vdW-DF2 against r²SCAN+rVV10": {"on_each_member's_sign": {"agree": 4, "disagree": 0}, "on_each_pair's_order": {"agree": 6, "disagree": 0}, "mean_difference": 0.127, "mean_absolute_difference_as_percent_of_the_mean_size": 21.8, "mean_absolute_difference_in_changes_between_members_as_percent_of_their_mean_size": 21.4}, "RPBE against r²SCAN+rVV10": {"on_each_member's_sign": {"agree": 3, "disagree": 1}, "on_each_pair's_order": {"agree": 5, "disagree": 1}, "mean_difference": 2.27, "mean_absolute_difference_as_percent_of_the_mean_size": 288.0, "mean_absolute_difference_in_changes_between_members_as_percent_of_their_mean_size": 73.1}, "ωB97M-V on a cluster against r²SCAN+rVV10": {"on_each_member's_sign": {"agree": 2, "disagree": 0}, "on_each_pair's_order": {"agree": 1, "disagree": 0}, "mean_difference": 0.215, "mean_absolute_difference_as_percent_of_the_mean_size": 31.9, "mean_absolute_difference_in_changes_between_members_as_percent_of_their_mean_size": 30.4}}}, {"quantity": "the adsorption energy, in eV", "methods_and_checks": [{"for": ["Si(100)-(2×1), with one H on each dimer atom"], "about": "Plane-wave PAW DFT on slabs in VASP 6.6.1, with no zero-point terms. A learned potential proposed the structures, r²SCAN+rVV10 converged them, and any other method is a single point on those. This sort of step hasn't been checked against measurements. Where 17 of our saddles' energies from the gas were set against experiments, mostly for small molecules on silicon and metals, r²SCAN+rVV10 was off by 0.38 eV on average (70% of their mean size), and too low in 16. On the same structures the error was 0.30 eV (55%) in rev-vdW-DF2, 0.28 eV (51%) in RPBE. These checks, and any counts of repeated searches, are from calculations in our DFT code, another code. On our DFT code's structures for 81 cases, VASP's barriers and energies differed from that code's by a mean 0.016 eV in r²SCAN+rVV10 (1.4% of their mean size), by 0.009 eV or less in HSE06-D3(BJ) and RPBE (under 1%), and by 0.031 eV in rev-vdW-DF2 (3%). In the 38 quickest of 64 cases that were repeated whole, r²SCAN+rVV10's values differed by a median 0.013 eV (1%). But three of those searches ended with another path or site, and had values up to fourfold, or 1.5 eV, apart. RPBE has no dispersion term, so can put a state that dispersion binds, as it does a large adsorbed molecule, far too high. The methods' agreement is therefore also counted without it. A value “on a cluster” is a hybrid's on the slab, corrected to the named method on a cluster that is cut from it, and so isn't independent of that hybrid's."}, {"for": ["hydroxylated monoclinic ZrO₂(-111), with 4.5 bridging OH per nm²", "hydroxylated α-Al₂O₃(0001), with 15.3 bridging OH per nm²", "α-cristobalite SiO₂(101) with 4.9 single silanols per nm²"], "about": "Plane-wave PAW DFT on slabs in VASP 6.6.1, with no zero-point terms. A learned potential proposed the structures, r²SCAN+rVV10 converged them, and any other method is a single point on those. This sort of step missed our check against measurements. Against 4 measured apparent activation energies, of silanes with silica's OH and of water with Al–CH₃, with zero-point terms added, r²SCAN+rVV10 was off by 0.27 eV on average (31% of their mean size), and too low in 2. On the same structures the error was 0.26 eV (30%) in HSE06-D3(BJ), 0.28 eV (33%) in rev-vdW-DF2, 0.48 eV (56%) in RPBE. Of 5 differences over 0.3 eV between those cases, r²SCAN+rVV10 had the right sign in 3, and was off by 0.45 eV (55%) on average. One reference was measured in supercritical CO₂, and one is our slope through two measured rates. No barrier of a metal precursor, or on a nitride, was checked. As a rough test of energies, one molecule's ligand exchanges in r²SCAN+rVV10 released this share of a whole cycle's measured heat, which includes the film's condensation: 72% for Al₂O₃. These checks, and any counts of repeated searches, are from calculations in our DFT code, another code. On our DFT code's structures for 81 cases, VASP's barriers and energies differed from that code's by a mean 0.016 eV in r²SCAN+rVV10 (1.4% of their mean size), by 0.009 eV or less in HSE06-D3(BJ) and RPBE (under 1%), and by 0.031 eV in rev-vdW-DF2 (3%). In the 38 quickest of 64 cases that were repeated whole, r²SCAN+rVV10's values differed by a median 0.013 eV (1%). But three of those searches ended with another path or site, and had values up to fourfold, or 1.5 eV, apart. RPBE has no dispersion term, so can put a state that dispersion binds, as it does a large adsorbed molecule, far too high. The methods' agreement is therefore also counted without it."}, {"for": ["β-Si₃N₄(0001) with 6.0 NH₂ and 6.0 NH per nm²"], "about": "Plane-wave PAW DFT on slabs in VASP 6.6.1, with no zero-point terms. A learned potential proposed the structures, r²SCAN+rVV10 converged them, and any other method is a single point on those. This sort of step missed our check against measurements. Against 4 measured apparent activation energies, of silanes with silica's OH and of water with Al–CH₃, with zero-point terms added, r²SCAN+rVV10 was off by 0.27 eV on average (31% of their mean size), and too low in 2. On the same structures the error was 0.26 eV (30%) in HSE06-D3(BJ), 0.28 eV (33%) in rev-vdW-DF2, 0.48 eV (56%) in RPBE. Of 5 differences over 0.3 eV between those cases, r²SCAN+rVV10 had the right sign in 3, and was off by 0.45 eV (55%) on average. One reference was measured in supercritical CO₂, and one is our slope through two measured rates. No barrier of a metal precursor, or on a nitride, was checked. As a rough test of energies, one molecule's ligand exchanges in r²SCAN+rVV10 released this share of a whole cycle's measured heat, which includes the film's condensation: 72% for Al₂O₃. These checks, and any counts of repeated searches, are from calculations in our DFT code, another code. On our DFT code's structures for 81 cases, VASP's barriers and energies differed from that code's by a mean 0.016 eV in r²SCAN+rVV10 (1.4% of their mean size), by 0.009 eV or less in HSE06-D3(BJ) and RPBE (under 1%), and by 0.031 eV in rev-vdW-DF2 (3%). In the 38 quickest of 64 cases that were repeated whole, r²SCAN+rVV10's values differed by a median 0.013 eV (1%). But three of those searches ended with another path or site, and had values up to fourfold, or 1.5 eV, apart. RPBE has no dispersion term, so can put a state that dispersion binds, as it does a large adsorbed molecule, far too high. The methods' agreement is therefore also counted without it. A value “on a cluster” is a hybrid's on the slab, corrected to the named method on a cluster that is cut from it, and so isn't independent of that hybrid's."}], "members": [{"member": "Si(100)-(2×1), with one H on each dimer atom", "note": "Its own record lists a doubt.", "r²SCAN+rVV10": -0.66, "HSE06-D3(BJ)": -0.82, "rev-vdW-DF2": -0.68, "RPBE": 0.45, "ωB97M-V on a cluster": -0.79}, {"member": "hydroxylated monoclinic ZrO₂(-111), with 4.5 bridging OH per nm²", "note": "In its adsorbed state a bond of the surface's own has already changed.", "r²SCAN+rVV10": -1.8, "HSE06-D3(BJ)": -2.05, "rev-vdW-DF2": -1.44, "RPBE": 1.02}, {"member": "hydroxylated α-Al₂O₃(0001), with 15.3 bridging OH per nm²", "note": "Its own record lists a doubt. Its path starts with a bond already parted, so its barrier may be only a later part's.", "r²SCAN+rVV10": -1.01, "HSE06-D3(BJ)": -1.13, "rev-vdW-DF2": -0.89, "RPBE": 0.48}, {"member": "α-cristobalite SiO₂(101) with 4.9 single silanols per nm²", "r²SCAN+rVV10": -1.22, "HSE06-D3(BJ)": -1.29, "rev-vdW-DF2": -1.07, "RPBE": 0.32}, {"member": "β-Si₃N₄(0001) with 6.0 NH₂ and 6.0 NH per nm²", "r²SCAN+rVV10": -0.79, "HSE06-D3(BJ)": -0.85, "rev-vdW-DF2": -0.68, "RPBE": 0.42, "ωB97M-V on a cluster": -0.82}], "agreement": {"margin": 0.03, "all methods but RPBE and ωB97M-V on a cluster": {"on_each_member's_sign": {"agree": 5, "disagree": 0}, "on_each_pair's_order": {"agree": 9, "disagree": 0, "too_close_to_tell": 1}}, "all methods": {"on_each_member's_sign": {"agree": 0, "disagree": 5}, "on_each_pair's_order": {"agree": 3, "disagree": 5, "too_close_to_tell": 2}}, "HSE06-D3(BJ) against r²SCAN+rVV10": {"on_each_member's_sign": {"agree": 5, "disagree": 0}, "on_each_pair's_order": {"agree": 9, "disagree": 0, "too_close_to_tell": 1}, "mean_difference": -0.132, "mean_absolute_difference_as_percent_of_the_mean_size": 12.0, "mean_absolute_difference_in_changes_between_members_as_percent_of_their_mean_size": 17.3}, "rev-vdW-DF2 against r²SCAN+rVV10": {"on_each_member's_sign": {"agree": 5, "disagree": 0}, "on_each_pair's_order": {"agree": 9, "disagree": 0, "too_close_to_tell": 1}, "mean_difference": 0.144, "mean_absolute_difference_as_percent_of_the_mean_size": 13.9, "mean_absolute_difference_in_changes_between_members_as_percent_of_their_mean_size": 29.5}, "RPBE against r²SCAN+rVV10": {"on_each_member's_sign": {"agree": 0, "disagree": 5}, "on_each_pair's_order": {"agree": 3, "disagree": 5, "too_close_to_tell": 2}, "mean_difference": 1.63, "mean_absolute_difference_as_percent_of_the_mean_size": 149.1, "mean_absolute_difference_in_changes_between_members_as_percent_of_their_mean_size": 138.4}, "ωB97M-V on a cluster against r²SCAN+rVV10": {"on_each_member's_sign": {"agree": 2, "disagree": 0}, "on_each_pair's_order": {"agree": 0, "disagree": 0, "too_close_to_tell": 1}, "mean_difference": -0.08, "mean_absolute_difference_as_percent_of_the_mean_size": 11.0, "mean_absolute_difference_in_changes_between_members_as_percent_of_their_mean_size": 76.9}}}, {"quantity": "the reaction energy, in eV", "methods_and_checks": [{"for": ["Si(100)-(2×1), with one H on each dimer atom"], "about": "Plane-wave PAW DFT on slabs in VASP 6.6.1, with no zero-point terms. A learned potential proposed the structures, r²SCAN+rVV10 converged them, and any other method is a single point on those. This sort of step hasn't been checked against measurements. Where 17 of our saddles' energies from the gas were set against experiments, mostly for small molecules on silicon and metals, r²SCAN+rVV10 was off by 0.38 eV on average (70% of their mean size), and too low in 16. On the same structures the error was 0.30 eV (55%) in rev-vdW-DF2, 0.28 eV (51%) in RPBE. These checks, and any counts of repeated searches, are from calculations in our DFT code, another code. On our DFT code's structures for 81 cases, VASP's barriers and energies differed from that code's by a mean 0.016 eV in r²SCAN+rVV10 (1.4% of their mean size), by 0.009 eV or less in HSE06-D3(BJ) and RPBE (under 1%), and by 0.031 eV in rev-vdW-DF2 (3%). In the 38 quickest of 64 cases that were repeated whole, r²SCAN+rVV10's values differed by a median 0.013 eV (1%). But three of those searches ended with another path or site, and had values up to fourfold, or 1.5 eV, apart. RPBE has no dispersion term, so can put a state that dispersion binds, as it does a large adsorbed molecule, far too high. The methods' agreement is therefore also counted without it. A value “on a cluster” is a hybrid's on the slab, corrected to the named method on a cluster that is cut from it, and so isn't independent of that hybrid's."}, {"for": ["hydroxylated monoclinic ZrO₂(-111), with 4.5 bridging OH per nm²", "hydroxylated α-Al₂O₃(0001), with 15.3 bridging OH per nm²", "α-cristobalite SiO₂(101) with 4.9 single silanols per nm²"], "about": "Plane-wave PAW DFT on slabs in VASP 6.6.1, with no zero-point terms. A learned potential proposed the structures, r²SCAN+rVV10 converged them, and any other method is a single point on those. This sort of step missed our check against measurements. Against 4 measured apparent activation energies, of silanes with silica's OH and of water with Al–CH₃, with zero-point terms added, r²SCAN+rVV10 was off by 0.27 eV on average (31% of their mean size), and too low in 2. On the same structures the error was 0.26 eV (30%) in HSE06-D3(BJ), 0.28 eV (33%) in rev-vdW-DF2, 0.48 eV (56%) in RPBE. Of 5 differences over 0.3 eV between those cases, r²SCAN+rVV10 had the right sign in 3, and was off by 0.45 eV (55%) on average. One reference was measured in supercritical CO₂, and one is our slope through two measured rates. No barrier of a metal precursor, or on a nitride, was checked. As a rough test of energies, one molecule's ligand exchanges in r²SCAN+rVV10 released this share of a whole cycle's measured heat, which includes the film's condensation: 72% for Al₂O₃. These checks, and any counts of repeated searches, are from calculations in our DFT code, another code. On our DFT code's structures for 81 cases, VASP's barriers and energies differed from that code's by a mean 0.016 eV in r²SCAN+rVV10 (1.4% of their mean size), by 0.009 eV or less in HSE06-D3(BJ) and RPBE (under 1%), and by 0.031 eV in rev-vdW-DF2 (3%). In the 38 quickest of 64 cases that were repeated whole, r²SCAN+rVV10's values differed by a median 0.013 eV (1%). But three of those searches ended with another path or site, and had values up to fourfold, or 1.5 eV, apart. RPBE has no dispersion term, so can put a state that dispersion binds, as it does a large adsorbed molecule, far too high. The methods' agreement is therefore also counted without it."}, {"for": ["β-Si₃N₄(0001) with 6.0 NH₂ and 6.0 NH per nm²"], "about": "Plane-wave PAW DFT on slabs in VASP 6.6.1, with no zero-point terms. A learned potential proposed the structures, r²SCAN+rVV10 converged them, and any other method is a single point on those. This sort of step missed our check against measurements. Against 4 measured apparent activation energies, of silanes with silica's OH and of water with Al–CH₃, with zero-point terms added, r²SCAN+rVV10 was off by 0.27 eV on average (31% of their mean size), and too low in 2. On the same structures the error was 0.26 eV (30%) in HSE06-D3(BJ), 0.28 eV (33%) in rev-vdW-DF2, 0.48 eV (56%) in RPBE. Of 5 differences over 0.3 eV between those cases, r²SCAN+rVV10 had the right sign in 3, and was off by 0.45 eV (55%) on average. One reference was measured in supercritical CO₂, and one is our slope through two measured rates. No barrier of a metal precursor, or on a nitride, was checked. As a rough test of energies, one molecule's ligand exchanges in r²SCAN+rVV10 released this share of a whole cycle's measured heat, which includes the film's condensation: 72% for Al₂O₃. These checks, and any counts of repeated searches, are from calculations in our DFT code, another code. On our DFT code's structures for 81 cases, VASP's barriers and energies differed from that code's by a mean 0.016 eV in r²SCAN+rVV10 (1.4% of their mean size), by 0.009 eV or less in HSE06-D3(BJ) and RPBE (under 1%), and by 0.031 eV in rev-vdW-DF2 (3%). In the 38 quickest of 64 cases that were repeated whole, r²SCAN+rVV10's values differed by a median 0.013 eV (1%). But three of those searches ended with another path or site, and had values up to fourfold, or 1.5 eV, apart. RPBE has no dispersion term, so can put a state that dispersion binds, as it does a large adsorbed molecule, far too high. The methods' agreement is therefore also counted without it. A value “on a cluster” is a hybrid's on the slab, corrected to the named method on a cluster that is cut from it, and so isn't independent of that hybrid's."}], "members": [{"member": "Si(100)-(2×1), with one H on each dimer atom", "note": "Its own record lists a doubt.", "r²SCAN+rVV10": -1.34, "HSE06-D3(BJ)": -1.64, "rev-vdW-DF2": -1.4, "RPBE": -0.17}, {"member": "hydroxylated monoclinic ZrO₂(-111), with 4.5 bridging OH per nm²", "r²SCAN+rVV10": -3.0, "HSE06-D3(BJ)": -3.27, "rev-vdW-DF2": -2.71, "RPBE": -0.99}, {"member": "hydroxylated α-Al₂O₃(0001), with 15.3 bridging OH per nm²", "note": "Its own record lists a doubt. Its path starts with a bond already parted, so its barrier may be only a later part's.", "r²SCAN+rVV10": -1.81, "HSE06-D3(BJ)": -2.01, "rev-vdW-DF2": -1.68, "RPBE": 0.3}, {"member": "α-cristobalite SiO₂(101) with 4.9 single silanols per nm²", "r²SCAN+rVV10": -2.71, "HSE06-D3(BJ)": -2.73, "rev-vdW-DF2": -2.54, "RPBE": -1.42}, {"member": "β-Si₃N₄(0001) with 6.0 NH₂ and 6.0 NH per nm²", "r²SCAN+rVV10": -1.43, "HSE06-D3(BJ)": -1.52, "rev-vdW-DF2": -1.28, "RPBE": 0.07}], "agreement": {"margin": 0.03, "all methods but RPBE": {"on_each_member's_sign": {"agree": 5, "disagree": 0}, "on_each_pair's_order": {"agree": 9, "disagree": 1}}, "all methods": {"on_each_member's_sign": {"agree": 3, "disagree": 2}, "on_each_pair's_order": {"agree": 6, "disagree": 4}}, "HSE06-D3(BJ) against r²SCAN+rVV10": {"on_each_member's_sign": {"agree": 5, "disagree": 0}, "on_each_pair's_order": {"agree": 9, "disagree": 1}, "mean_difference": -0.176, "mean_absolute_difference_as_percent_of_the_mean_size": 8.6, "mean_absolute_difference_in_changes_between_members_as_percent_of_their_mean_size": 16.1}, "rev-vdW-DF2 against r²SCAN+rVV10": {"on_each_member's_sign": {"agree": 5, "disagree": 0}, "on_each_pair's_order": {"agree": 9, "disagree": 1}, "mean_difference": 0.136, "mean_absolute_difference_as_percent_of_the_mean_size": 7.8, "mean_absolute_difference_in_changes_between_members_as_percent_of_their_mean_size": 16.1}, "RPBE against r²SCAN+rVV10": {"on_each_member's_sign": {"agree": 3, "disagree": 2}, "on_each_pair's_order": {"agree": 6, "disagree": 4}, "mean_difference": 1.62, "mean_absolute_difference_as_percent_of_the_mean_size": 78.5, "mean_absolute_difference_in_changes_between_members_as_percent_of_their_mean_size": 56.5}}}]}